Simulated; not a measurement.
{"material": "amorphous SiO₂/largely crystalline HfO₂ with an oxide layer of 50% Mg and 50% Sc", "family": "dipole layers between amorphous silica and largely crystalline hafnia", "design": {"dopant": "Sc", "codopant": "Mg", "share": 50}, "added_cations_1e14_per_cm2": {"Mg": 3.63, "Sc": 3.63}, "method": "Learned potentials made this structure. NEP89 quenched the two films, and PET-MAD relaxed them, and then, with every mass set to 25 u, melted the middle of the stack at 5000 K, held it at 3200 K for 4.5 ps, cooled it to 1400 K in 9 ps and then to 100 K, and relaxed it. r²SCAN at 500 eV (PAW, Γ point, dipole correction) then relaxed it for up to 12 steps, towards 0.12 eV/Å. Atoms tagged 0 stayed where the potentials put them, and those tagged 2 moved as one body. The undoped stacks' and crystalline oxides' values were calculated beforehand in the DFT code, with the same PAW files. A threshold shift is the vacuum step of a blank, which is the same stack with a layer of HfO₂, less this stack's.", "check_against_measurements": "This method missed its check: for six elements, differences between mean shifts were 0.32 V off, where 0.25 was allowed and predicting no change gives 0.44. That supports a large change's direction, and not its size. The other quantities are unchecked. Measured with Sc alone, in other stacks: −0.05 V for a whole film of its oxide, with fixed charge taken out (Adachi et al., ECS Transactions 11(4), 157, 2007).", "limits": "There is no silicon channel, gate metal or fixed charge, and the layer was put at the interface by hand. The potentials have no explicit long-range electrostatics. PET-MAD's energies favour large dipoles more than r²SCAN's do, so it probably exaggerates differences between layers. The slab's free faces can set its gap. The melt's height is fixed by an assumed volume for each oxide, which the added thickness mostly repeats.", "note": "This is one small glass. Its step scatters from glass to glass by 0.6 to 1.2 V, depending on the layer, so only the mean of many is a prediction. A state's shares are as the DFT code divides it among the atoms, and another division would give other shares.", "zero_of_the_shifts": "The blank only adds HfO₂ to HfO₂, which should shift nothing, yet its vacuum step lies 0.26 ± 0.05 V from that of the stack with no layer, for an unknown cause. So the zero of these shifts is unsure by about that much, and those from the blank were mostly more negative than the measured ones.", "threshold_shift_of_all_cells_V": {"mean": -0.277, "standard_error": 0.072, "cells": 128, "mean_from_the_stack_with_no_layer": -0.012}, "r2SCAN": {"vacuum_step_hafnia_less_silica_eV": -1.515, "slab_gap_eV": 4.105, "highest_filled_state_shares": {"O": 0.95, "Si": 0.01, "Hf": 0.03, "Sc": 0.01, "Mg": 0.0}, "lowest_empty_state_shares": {"O": 0.43, "Si": 0.01, "Hf": 0.55, "Sc": 0.0, "Mg": 0.01}, "threshold_shift_V": -0.391, "largest_force_left_eV_per_angstrom": 0.112, "dopants": {"Mg": {"effective_coordination_number": 4.37, "oxygen_bond_angstrom": 2.014, "share_of_its_oxygens_on_Si": 0.31, "share_of_its_oxygens_on_Hf": 0.75}, "Sc": {"effective_coordination_number": 4.84, "oxygen_bond_angstrom": 2.058, "share_of_its_oxygens_on_Si": 0.59, "share_of_its_oxygens_on_Hf": 0.47}}, "Si_O_Si_bridges": 42, "oxygens_on_one_Si": 13, "O_O_bonds": 0}, "structure_from_the_learned_potentials": {"cell_angstrom": [10.5, 10.5, 28.0], "elements": "O O O O O Si O Si O O O O Si O Si O Si O Si O O O O Si O Si Si Si O Si O O O Si O Si Si O Si Si O O Si O O Si O Si O O O O O O O Si Si O O O O Si O O O O O O Si O O Si O Hf O O O O Hf Hf O O Hf O O Hf O O Hf O Hf O O O O O Hf O Hf O O O O O O O Hf O O O Hf Hf Hf O O Hf O Hf Hf O O O Hf Hf Hf O O O O O O Hf Hf Hf O O Hf O O O O O O Hf Sc Mg O O O Sc O Mg O Sc O Mg O O O Mg Sc O", "tags": "000101110101011001100000000101101110000000101101110011000101111110111101122221211211221121212222121122221221211221121212221111222112111211111212111111111111111111", "positions_angstrom": [[1.98, 3.914, 7.856], [7.871, 2.614, 7.974], [5.545, 5.747, 6.478], [2.464, 1.71, 12.467], [4.013, 0.08, 5.898], [1.2, 0.804, 12.053], [6.078, 4.833, 10.258], [2.066, 5.746, 10.862], [9.98, 6.447, 5.096], [10.402, 1.339, 12.886], [4.756, 4.007, 8.246], [4.046, 10.083, 14.631], [0.583, 4.335, 8.586], [6.93, 9.796, 9.846], [2.545, 8.749, 11.565], [0.914, 9.46, 8.836], [7.845, 2.907, 6.359], [2.072, 5.12, 12.341], [2.014, 0.004, 9.407], [8.814, 4.104, 5.838], [8.344, 1.584, 5.524], [6.611, 7.559, 8.155], [1.002, 4.284, 5.442], [5.262, 9.753, 6.514], [1.362, 9.98, 6.322], [8.335, 0.04, 6.046], [10.143, 5.045, 5.937], [8.08, 10.456, 10.801], [5.351, 8.254, 5.89], [3.914, 2.396, 12.395], [8.88, 1.014, 9.843], [2.798, 0.661, 8.15], [8.231, 6.395, 14.934], [5.235, 0.617, 14.273], [3.26, 4.465, 15.82], [9.176, 7.733, 5.735], [5.084, 4.227, 6.676], [10.095, 8.07, 7.031], [2.203, 3.553, 6.268], [0.196, 9.522, 7.387], [6.27, 3.27, 6.108], [4.989, 9.603, 8.101], [3.561, 2.848, 15.463], [9.394, 0.018, 7.301], [5.017, 1.281, 12.799], [4.605, 4.31, 9.857], [2.123, 1.965, 5.963], [5.197, 7.597, 12.068], [1.489, 9.707, 12.378], [4.23, 3.104, 10.958], [6.756, 10.362, 6.385], [8.835, 9.25, 5.117], [6.529, 8.101, 12.842], [4.833, 6.119, 12.625], [10.26, 2.956, 8.758], [2.582, 0.539, 6.55], [6.294, 7.138, 6.608], [3.052, 9.652, 10.308], [7.734, 7.048, 5.927], [5.305, 7.872, 10.433], [8.36, 3.496, 10.515], [7.345, 4.69, 11.245], [7.551, 4.374, 16.576], [1.877, 7.369, 11.031], [1.198, 0.984, 10.42], [10.331, 5.324, 7.539], [3.444, 5.424, 10.038], [0.853, 5.111, 9.973], [8.808, 2.505, 9.267], [3.809, 3.372, 13.753], [3.7, 4.014, 5.86], [5.933, 8.703, 9.162], [7.187, 1.834, 17.424], [1.891, 7.288, 21.376], [5.388, 0.605, 22.904], [0.14, 0.918, 21.077], [5.387, 3.412, 22.842], [1.9, 2.076, 19.187], [8.892, 2.038, 21.371], [7.215, 8.737, 18.694], [9.007, 4.754, 18.601], [1.888, 0.605, 22.899], [3.789, 3.632, 18.815], [4.946, 1.852, 15.38], [5.392, 8.665, 22.85], [5.392, 7.289, 21.38], [9.368, 1.111, 15.449], [0.184, 7.08, 17.248], [3.642, 9.954, 22.475], [1.868, 7.949, 19.313], [0.142, 9.956, 22.473], [5.283, 7.64, 15.608], [3.64, 0.92, 21.084], [8.891, 5.853, 22.901], [5.386, 5.852, 22.903], [7.145, 8.697, 20.899], [1.881, 1.07, 17.403], [0.14, 6.172, 21.082], [8.912, 0.754, 17.527], [0.408, 10.211, 17.63], [1.889, 5.852, 22.897], [3.64, 6.172, 21.081], [1.887, 3.412, 22.836], [7.14, 6.173, 21.088], [5.347, 2.322, 19.252], [3.634, 3.442, 20.886], [0.138, 4.701, 22.466], [5.4, 7.448, 19.228], [0.14, 8.692, 20.895], [8.971, 2.266, 19.202], [0.101, 3.607, 18.79], [3.636, 4.702, 22.468], [5.389, 2.038, 21.375], [8.879, 7.454, 19.275], [1.947, 4.682, 18.442], [7.142, 9.955, 22.48], [5.432, 9.869, 18.458], [1.889, 2.037, 21.368], [3.545, 8.448, 15.586], [1.894, 8.663, 22.845], [8.889, 3.414, 22.84], [0.135, 3.443, 20.883], [0.026, 2.703, 15.138], [1.766, 5.871, 16.711], [10.494, 8.561, 18.784], [3.825, 8.433, 12.508], [7.138, 3.446, 20.889], [7.141, 0.923, 21.09], [8.892, 8.664, 22.853], [0.123, 2.267, 17.245], [8.842, 9.976, 19.11], [7.139, 4.703, 22.472], [7.2, 3.515, 18.478], [3.788, 8.63, 18.806], [0.194, 4.632, 16.2], [8.895, 0.606, 22.901], [8.834, 5.953, 16.816], [9.285, 3.564, 13.977], [5.366, 4.695, 18.29], [7.271, 7.179, 17.281], [6.678, 10.458, 14.544], [3.649, 8.696, 20.894], [2.061, 2.029, 15.418], [8.892, 7.291, 21.381], [3.369, 5.44, 13.725], [8.657, 2.648, 12.352], [3.053, 9.854, 17.222], [7.816, 9.615, 16.882], [8.856, 8.787, 14.182], [8.646, 0.127, 13.77], [8.959, 9.269, 11.448], [7.663, 4.561, 14.436], [2.383, 6.896, 14.967], [8.447, 7.676, 12.506], [8.171, 6.04, 11.434], [5.414, 6.437, 17.371], [3.631, 2.35, 17.24], [7.73, 0.909, 12.088], [7.068, 3.952, 12.652], [5.367, 1.115, 17.54], [7.221, 8.343, 15.312], [3.438, 7.168, 17.362]]}, "structure_after_r2SCAN": {"cell_angstrom": [10.5, 10.5, 28.0], "elements": "O O O O O Si O Si O O O O Si O Si O Si O Si O O O O Si O Si Si Si O Si O O O Si O Si Si O Si Si O O Si O O Si O Si O O O O O O O Si Si O O O O Si O O O O O O Si O O Si O Hf O O O O Hf Hf O O Hf O O Hf O O Hf O Hf O O O O O Hf O Hf O O O O O O O Hf O O O Hf Hf Hf O O Hf O Hf Hf O O O Hf Hf Hf O O O O O O Hf Hf Hf O O Hf O O O O O O Hf Sc Mg O O O Sc O Mg O Sc O Mg O O O Mg Sc O", "tags": "000101110101011001100000000101101110000000101101110011000101111110111101122221211211221121212222121122221221211221121212221111222112111211111212111111111111111111", "positions_angstrom": [[1.98, 3.914, 7.856], [7.871, 2.614, 7.974], [5.545, 5.747, 6.478], [2.715, 1.632, 12.326], [4.013, 0.08, 5.898], [1.39, 0.802, 12.015], [6.136, 4.929, 10.159], [2.099, 5.72, 10.842], [9.98, 6.447, 5.096], [10.641, 1.414, 12.853], [4.756, 4.007, 8.246], [4.268, 10.13, 14.393], [0.583, 4.335, 8.586], [7.006, 9.774, 9.798], [2.624, 8.706, 11.572], [0.914, 9.46, 8.836], [7.845, 2.907, 6.359], [2.14, 5.015, 12.28], [2.047, -0.036, 9.393], [8.814, 4.104, 5.838], [8.344, 1.584, 5.524], [6.611, 7.559, 8.155], [1.002, 4.284, 5.442], [5.262, 9.753, 6.514], [1.362, 9.98, 6.322], [8.335, 0.04, 6.046], [10.143, 5.045, 5.937], [8.189, 10.417, 10.712], [5.351, 8.254, 5.89], [4.131, 2.362, 12.217], [8.962, 0.969, 9.744], [2.798, 0.661, 8.15], [8.421, 6.393, 14.603], [5.478, 0.62, 14.031], [3.491, 4.441, 15.602], [9.176, 7.733, 5.735], [5.084, 4.227, 6.676], [10.095, 8.07, 7.031], [2.203, 3.553, 6.268], [0.196, 9.522, 7.387], [6.27, 3.27, 6.108], [4.989, 9.603, 8.101], [3.78, 2.821, 15.209], [9.394, 0.018, 7.301], [5.265, 1.263, 12.546], [4.662, 4.377, 9.81], [2.123, 1.965, 5.963], [5.33, 7.585, 12.008], [1.62, 9.707, 12.404], [4.353, 3.109, 10.81], [6.756, 10.362, 6.385], [8.835, 9.25, 5.117], [6.692, 8.09, 12.72], [5.004, 6.082, 12.481], [10.26, 2.956, 8.758], [2.582, 0.539, 6.55], [6.294, 7.138, 6.608], [3.083, 9.586, 10.282], [7.734, 7.048, 5.927], [5.321, 7.913, 10.4], [8.352, 3.462, 10.448], [7.378, 4.69, 11.147], [7.661, 4.443, 16.286], [1.908, 7.336, 11.088], [1.26, 0.957, 10.403], [10.331, 5.324, 7.539], [3.481, 5.466, 10.011], [0.87, 5.124, 9.96], [8.826, 2.47, 9.232], [4.032, 3.352, 13.542], [3.7, 4.014, 5.86], [5.962, 8.72, 9.135], [7.408, 1.855, 17.088], [2.105, 7.274, 20.993], [5.602, 0.591, 22.52], [0.354, 0.905, 20.694], [5.601, 3.398, 22.458], [2.112, 2.054, 18.822], [9.106, 2.024, 20.988], [7.404, 8.738, 18.347], [9.201, 4.742, 18.248], [2.102, 0.592, 22.516], [3.982, 3.625, 18.453], [5.217, 1.878, 15.11], [5.606, 8.652, 22.466], [5.606, 7.276, 20.997], [9.521, 1.104, 15.181], [0.362, 7.097, 16.879], [3.856, 9.94, 22.092], [2.065, 7.903, 18.931], [0.356, 9.942, 22.09], [5.428, 7.602, 15.257], [3.854, 0.906, 20.7], [9.105, 5.839, 22.518], [5.6, 5.838, 22.52], [7.359, 8.684, 20.515], [2.078, 1.044, 17.051], [0.354, 6.158, 20.698], [9.122, 0.751, 17.239], [0.59, 10.198, 17.276], [2.103, 5.838, 22.514], [3.854, 6.159, 20.698], [2.101, 3.399, 22.453], [7.354, 6.159, 20.705], [5.562, 2.313, 18.887], [3.848, 3.428, 20.503], [0.352, 4.688, 22.082], [5.61, 7.436, 18.855], [0.354, 8.679, 20.512], [9.194, 2.26, 18.847], [0.31, 3.609, 18.396], [3.85, 4.688, 22.084], [5.603, 2.024, 20.991], [9.085, 7.422, 18.874], [2.151, 4.688, 18.156], [7.356, 9.942, 22.096], [5.622, 9.856, 18.092], [2.103, 2.023, 20.984], [3.709, 8.434, 15.213], [2.108, 8.65, 22.462], [9.103, 3.4, 22.457], [0.349, 3.43, 20.5], [0.194, 2.664, 14.804], [1.947, 5.888, 16.436], [10.695, 8.556, 18.412], [3.916, 8.361, 12.52], [7.352, 3.433, 20.505], [7.355, 0.909, 20.706], [9.106, 8.651, 22.47], [0.337, 2.236, 16.897], [9.048, 9.957, 18.806], [7.353, 4.689, 22.089], [7.384, 3.516, 18.149], [3.987, 8.604, 18.428], [0.401, 4.608, 15.954], [9.109, 0.592, 22.517], [9.026, 5.98, 16.512], [9.373, 3.594, 13.801], [5.556, 4.694, 17.98], [7.444, 7.2, 16.918], [6.893, 10.428, 14.312], [3.863, 8.682, 20.51], [2.275, 2.021, 15.115], [9.106, 7.278, 20.998], [3.537, 5.391, 13.567], [8.665, 2.666, 12.258], [3.21, 9.805, 16.87], [7.999, 9.637, 16.589], [9.08, 8.741, 14.039], [8.879, 0.059, 13.562], [9.08, 9.256, 11.389], [7.744, 4.577, 14.252], [2.523, 6.852, 14.68], [8.638, 7.581, 12.426], [8.278, 5.987, 11.33], [5.608, 6.407, 17.013], [3.842, 2.295, 16.922], [7.884, 0.905, 11.978], [7.064, 3.938, 12.539], [5.609, 1.107, 17.196], [7.361, 8.351, 15.047], [3.642, 7.142, 17.011]]}, "run_times": ["melt and quench of 2 cells with the learned potential PET-MAD, 64 runs (162 atoms): 2,001 to 4,975 s each on 4 vCPUs (AMD EPYC, Intel Xeon).", "r²SCAN relaxation, 128 runs (162 atoms): 108 to 693 s each on 16 vCPUs (AMD EPYC, Intel Xeon).", "HSE06 single point, 4 runs (162 atoms): 415 to 692 s each on 16 vCPUs (AMD EPYC)."]}